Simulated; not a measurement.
{"formula": "Na4Ga3Ge3O12I", "space_group": "P-43n", "property": "large polarons", "method": {"name": "r²SCAN, by Fröhlich's model and Feynman's solution of it, from the band masses, the Born charges and the vibrations at Γ", "program": "dft", "known_error": "In our tests on six simple semiconductors and halides, the electrons' coupling lay within 20% of the value that follows from measurements in five (listed by Devreese, arXiv:cond-mat/0004497) and was half of it in CuCl (whose measured phonon we took from memory), and holes, edges of d or f bands and compounds of Pb, Bi or Po weren't tested."}, "notes": ["Spin–orbit coupling is left out. Where an edge is made of the levels of I, other than s levels, it can change that carrier's mass severalfold, and the other values change with the mass.", "Masses are in electron masses, at the polar phonons' energy from each band edge, and α is the Fröhlich coupling. The model leaves out short-range forces, which can trap a carrier whatever its α.", "The remaining notes are on the crystal's structure and ground state.", "The gap in r²SCAN is typically 20 to 30% too narrow, by our tests.", "With spin–orbit coupling a gap in r²SCAN is usually too narrow, so it needn't be nearer the real one than the gap without."], "caution": "The crystal's structure or ground state is in some doubt; see the notes after the results.", "values": {"electron_frohlich_coupling": 2.67, "electron_polaron_binding_meV": 121, "electron_polaron_mass_m_e": 0.73, "hole_frohlich_coupling": null, "hole_polaron_binding_meV": null, "hole_polaron_mass_m_e": null, "mean_longitudinal_polar_phonon_meV": 44}, "structure": {"cell": {"a": 9.261}, "sites": [["Na", "8e", 0.1888, 0.1888, 0.1888], ["Ga", "6c", 0.25, 0.5, 0], ["Ge", "6d", 0.25, 0, 0.5], ["O", "24i", 0.0729, 0.3584, 0.6484], ["I", "2a", 0, 0, 0]], "relaxed_in": "r²SCAN", "starting_structure": "a calculated one from the Materials Cloud three-dimensional crystals database, as copied in the data set Massive Atomic Diversity"}, "ground_state": {"method": "r²SCAN", "program": "dft", "energy_above_hull_meV_per_atom": 0, "magnetic_order": "none"}, "notes_on_the_results": {"notes": ["ε∞ is 2.63 and ε₀ is 5.99, and 1/ε∞ − 1/ε₀, as a mean over directions, is 0.214. The longitudinal polar modes that screen most lie between 12 and 106 meV. One mean stands for them only roughly.", "Electrons, at Γ: the conductivity mass is 0.42, and α uses ⟨√m⟩² = 0.42. Summed over the polar modes, α is 2.67, and with a mean phonon of 44 meV the length √(ħ/2mω) is 14.3 Å. The polaron is bound by 121 meV, and its mass is 0.73.", "Holes, at M: their bands are flat in some direction, so they have no mass, and the model doesn't apply.", "The remaining notes are on the crystal's structure and ground state.", "The ground state's band edges weren't searched for again with spin–orbit coupling, so its gap with that may be too wide."]}, "run_times": {"this_property": ["r²SCAN DFPT Γ-point phonons, permittivity and Born charges with their ground state (46 atoms, 3×3×3 k-mesh, further k-points of its own for the field's response): 1.8 min on 16 vCPUs (AMD EPYC).", "r²SCAN single point with band energies, 4 runs (46 atoms, 3×3×3 k-mesh): from 16 s (bands at 3 k-points) to 95 s (bands at 49 k-points) on 16 vCPUs, summing to 3.0 min.", "Together these used 76 vCPU-minutes."]}}